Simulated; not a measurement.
{"formula": "Sc8As3Te4Se", "space_group": "R-3m", "property": "electric field gradients and quadrupole couplings", "method": {"name": "r²SCAN", "program": "dft", "known_error": "In our tests on 74 crystals, 83 quadrupole couplings of various elements lay typically 10% from the measured ones, and within 25% four times in five, though small ones can be far off."}, "notes": ["The gradients are for atoms at rest. Vzz is the tensor's principal value of largest size. A coupling is the size of eQVzz/h, for the isotope's tabulated quadrupole moment Q (Stone, IAEA, INDC(NDS)-0833, 2021). A site's number counts its element's sites in the structure's order.", "Spin–orbit coupling is left out, which can move the gradients at and beside Te. In our tests it moved some heavy elements' by next to nothing, and Bi's in Bi₂Se₃ by over half."], "caution": "Some of these results are doubtful; see the notes after them.", "values": {"sites": {"Sc1": {"Vzz_1e21_V_per_m2": 0.06, "asymmetry": 0.0, "isotope": "45Sc", "quadrupole_coupling_size_MHz": 0.309, "highest_NQR_line_MHz": 0.066}, "Sc2": {"Vzz_1e21_V_per_m2": 1.13, "asymmetry": 0.26, "isotope": "45Sc", "quadrupole_coupling_size_MHz": 5.99, "highest_NQR_line_MHz": 1.27}, "As": {"Vzz_1e21_V_per_m2": -0.35, "asymmetry": 0.54, "Vzz_axis": "at 50° to its shortest bond (to Sc)", "isotope": "75As", "quadrupole_coupling_size_MHz": 2.62, "highest_NQR_line_MHz": 1.37}, "Te1": {"Vzz_1e21_V_per_m2": 4.47, "asymmetry": 0.0}, "Te2": {"Vzz_1e21_V_per_m2": 4.71, "asymmetry": 0.26}, "Se": {"Vzz_1e21_V_per_m2": -1.2, "asymmetry": 0.0}}}, "structure": {"cell": {"a": 7.964, "c": 20.04}, "sites": [["Sc", "6c", 0, 0, 0.2376], ["Sc", "18h", 0.1631, 0.8369, 0.0955], ["As", "9d", 0.5, 0, 0.5], ["Te", "3a", 0, 0, 0], ["Te", "9e", 0.5, 0, 0], ["Se", "3b", 0, 0, 0.5]], "relaxed_in": "r²SCAN", "starting_structure": "a calculated one from the Alexandria database"}, "ground_state": {"method": "r²SCAN", "program": "dft", "energy_above_hull_meV_per_atom": 36, "magnetic_order": "none"}, "notes_on_the_results": {"notes": ["At As, a coarser mesh of k-points changes the gradient by 5%.", "By Löwdin's projections, As's p orbital along the axis of Vzz holds 1.39 electrons, and the two across it 1.40 each on average. These counts move charge from anions to cations, so they compare only between sites with like neighbours, and to about 0.03 electron. In our tests an imbalance of under 0.2 electron followed the gradient poorly.", "At Sc1, Sc2, Te1, Te2 and Se, a coarser mesh of k-points may change the gradient by up to a quarter, or by 0.04 × 10²¹ V/m² where it is small."]}, "run_times": {"this_property": ["r²SCAN single point with electric field gradients, 2 runs (16 atoms): 16 s (320 k-points) and 22 s (8×8×8 k-mesh) on 16 vCPUs (Intel Xeon).", "r²SCAN single point (16 atoms, 700 k-points): 44 s on 16 vCPUs (Intel Xeon).", "Together these used 22 vCPU-minutes."]}}